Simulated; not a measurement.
{"formula": "Ni4Sb3As", "space_group": "P-6m2", "property": "plasma frequency and Fermi velocity", "method": {"name": "r²SCAN", "program": "The DFT code and BoltzTraP2 26.3.1", "known_error": "In our tests on 28 metals, its plasma frequencies missed the measured ones by 13% in the median and were mostly too high, most of all in the magnets Fe and FeSn, at 1.7 and 2.6 times the measured."}, "notes": ["BoltzTraP2 interpolated the bands from 305 irreducible k-points. The sums over the Fermi surface are at 300 K, without spin–orbit coupling. The plasma frequency is Drude's, unscreened. All electrons are taken to have one mean free path λ, which isn't calculated. Correlations that make electrons heavier are left out."], "values": {"plasma_frequency_eV": 5.75, "rms_fermi_velocity_1e5_m_per_s": 6.71, "resistivity_times_mean_free_path_1e-16_ohm_m2": 10.9, "lowest_plasma_frequency_eV": 4.71, "highest_plasma_frequency_eV": 6.2, "resistivity_times_mean_free_path_along_best_axis_1e-16_ohm_m2": 9.47, "resistivity_times_mean_free_path_along_worst_axis_1e-16_ohm_m2": 15.4}, "structure": {"cell": {"a": 3.855, "c": 10.201}, "sites": [["Ni", "2g", 0, 0, 0.1273], ["Ni", "2g", 0, 0, 0.3817], ["Sb", "1c", "1/3", "2/3", 0], ["Sb", "2i", "2/3", "1/3", 0.2564], ["As", "1d", "1/3", "2/3", 0.5]], "relaxed_in": "r²SCAN", "starting_structure": "a calculated one, made by putting other elements into a structure from the Materials Project or the Crystallography Open Database and relaxing it with the learned potential PET-OMat"}, "ground_state": {"method": "r²SCAN", "program": "dft", "energy_above_hull_meV_per_atom": 29, "magnetic_order": "none"}, "notes_on_the_results": {"notes": ["The plasma frequency is 6.20 eV in the ab plane and 4.71 along c, with a root mean square of 5.75. On their own k-mesh, these sums have 0.46 states per eV and atom at the Fermi level.", "The resistivity times λ is 9.47 × 10⁻¹⁶ Ω m² in the ab plane and 15.4 along c, with a harmonic mean of 10.9."]}, "run_times": {"this_property": ["r²SCAN single point with band energies, 2 runs (8 atoms, 400 k-points): 18 s (bands at 57 k-points) and 25 s (bands at 132 k-points) on 4 vCPUs (AMD EPYC).", "r²SCAN single point with band energies, 3 runs (8 atoms, 400 k-points): from 16 s (bands at 305 k-points) to 21 s (bands at 320 k-points) on 16 vCPUs (AMD EPYC), summing to 56 s.", "BoltzTraP2, band interpolation and Boltzmann transport, 3 runs (8 atoms): from 6 s (8 bands, 57 irreducible k-points) to 11 s (9 bands, 132 irreducible k-points) on 4 vCPUs (AMD EPYC), summing to 26 s.", "Together these used 20 vCPU-minutes."]}}